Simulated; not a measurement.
{"formula": "CsCaCl3", "space_group": "Pm-3m", "property": "relaxed structure and ground state", "method": {"name": "r²SCAN+D3", "program": "dft", "in_general": "The crystal is relaxed with density functional theory in a plane-wave PAW code, using r²SCAN+D3, with spin. That is r²SCAN, a meta-GGA functional, with the D3(BJ) correction for dispersion forces. DFT starts from a learned potential's guess (PET-MAD or PET-OMat) where that lies near the starting structure, and from the starting structure too where the guess goes far. A few collinear magnetic orders are tried wherever a moment survives, and the relaxation keeps the starting symmetry unless such an order lowers it. All this is at 0 K, for perfectly ordered crystals, without zero-point energy, spin–orbit coupling or a Hubbard U. D3 adds an attraction between pairs of atoms, whose strength goes by their elements and their numbers of neighbours. It is used with Becke–Johnson damping and without its three-body term. D4 has one, but its pair terms differ too, since they depend on charges and have other fitted numbers. In the binding between layers, chains or molecules, that difference outweighed the triples in about half of 38 crystals that we compared. For some elements the pairs' strength can change abruptly with the number of neighbours, which put steps of up to 75 meV per atom in the energies of their measured crystals as we scaled the cells. Such steps turned up with Cr, Mn, Fe, Co, Ni, Ge, Mo, Tc, Ru, Pd, In, Sn, W, Re, Tl and Pb, though seldom with some of them."}, "structure": {"cell": {"a": 5.377}, "sites": [["Cs", "1a", 0, 0, 0], ["Ca", "1b", 0.5, 0.5, 0.5], ["Cl", "3c", 0, 0.5, 0.5]], "relaxed_in": "r²SCAN+D3", "starting_structure": "the ideal cubic perovskite, at the Materials Project's calculated volume", "before_relaxation": {"space_group": "Pm-3m", "cell": {"a": 5.418}, "sites": [["Cs", "1a", 0, 0, 0], ["Ca", "1b", 0.5, 0.5, 0.5], ["Cl", "3c", 0, 0.5, 0.5]]}}, "values": {"volume_Å3_per_atom": 31.09, "density_g_per_cm3": 2.98, "formation_energy_eV_per_atom": -2.689, "band_gap_eV": 6.14, "least_direct_gap_eV": 6.36, "magnetic_order": "none"}, "notes_on_the_results": {"notes": ["Relaxed CsCaCl₃: space group Pm-3m, 5 atoms in the primitive cell, 31.09 Å³ per atom, 2.98 g/cm³", "Neighbours: Cs has 12 Cl at 3.80 Å [CsCl₁₂ cuboctahedron]. Ca has 6 Cl at 2.69 Å [CaCl₆ octahedron]. Cl has 2 Ca at 2.69 Å (180° apart) and 4 Cs at 3.80 Å.", "Formation energy: −2.689 eV per atom, from bcc Cs (space group Im-3m), fcc Ca (space group Fm-3m) and Cl₂ molecules.", "Magnetism: no moments survive from a start with parallel spins.", "Band gap (r²SCAN+D3): 6.14 eV, indirect, from R to Γ. The least direct gap is 6.36 eV, at Γ."]}, "run_times": {"this_calculation": ["The learned potential PET-MAD, first guess at the structure, which DFT may not use (5 atoms): 10 s on 4 vCPUs (AMD EPYC).", "r²SCAN+D3 single point, 2 runs (5 atoms): 4 s (54 k-points, spin-polarised) and 4 s (256 k-points) on 4 vCPUs (AMD EPYC).", "r²SCAN+D3 relaxation (5 atoms, 54 k-points, 4 steps): 4 s on 4 vCPUs (AMD EPYC).", "r²SCAN+D3 single point with band energies, 2 runs (5 atoms, 54 k-points): 5 s (bands at 36 k-points) and 9 s (bands at 10 k-points) on 4 vCPUs (AMD EPYC).", "s-dftd3, D3 dispersion energies at several volumes (5 atoms): 1 s on 4 vCPUs (AMD EPYC).", "Together these used 2.5 vCPU-minutes."]}}